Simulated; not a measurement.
{"title": "On Mo(110) with an adatom, one Mo atom takes 1 HCOO", "sort": "ligands on a metal's adatom", "process": "A model of a step in thermal atomic layer etching. Materials and reagents are varied systematically, so this pair needn't be a known or workable etch.", "surface": "Mo(110) with an adatom. The reacting atom is the added Mo. It starts with 4 Mo as neighbours.", "notation": "Each energy is that of its equation's right side less the left, so it's negative where energy is released. What isn't in square brackets is a gas.", "series": [{"series": "On metals with an adatom, a metal atom takes 1 HCOO", "what_changes": "the surface", "here": "Mo(110) with an adatom"}, {"series": "On Mo(110) with an adatom, one Mo atom takes 1 of an anionic ligand", "what_changes": "the ligand", "here": "HCOO"}, {"series": "On Mo(110) with an adatom, one Mo atom takes one HCOO after another", "what_changes": "their number", "here": 1}], "method": {"slab": "The slab was cut from the crystal at r²SCAN+rVV10's lattice, with 3 atomic layers, of which the lowest is held at the bulk's places. One further atom sits where the crystal would go on. For this record DFT relaxed all but the 25 held atoms of the slab's 76 (Mo₇₆), in a periodic cell of 15.72 by 13.61 Å at 55° (1.75 nm²) that is 25 Å high.", "dft": "Plane-wave PAW DFT in our DFT code, with a cutoff of 570 eV (around which the plane waves fade out), a 3×3 mesh of k-points centred on Γ, Gaussian smearing of 0.1 eV and a dipole correction. Each gas is one molecule in a box, at the same cutoff. Structures were converged on r²SCAN+rVV10's own forces, to 0.03 eV/Å unless a doubt says otherwise, by our optimiser, in which a learned potential only chooses the next point. Each energy is then a single point with a search for lower electronic states, magnetic ones included. The values in rev-vdW-DF2 and RPBE are such single points on r²SCAN+rVV10's structures, and not those methods' own minima or saddles. RPBE has no dispersion term, so can put a state that dispersion binds, as it does a large adsorbed molecule, far too high.", "search": "Each changed surface was searched with the potential PET-MAD-S 1.6, learned from r²SCAN without spin, with D3(BJ) added, in 144 relaxations from random starts, short hot dynamics and ligands placed anew. The lowest forms were then annealed and ranked again by a second learned potential, for further starts. Only forms in which every ligand is whole and bonded to the reacting atom, and no other metal atom has moved by over 1.6 Å, were counted. Each ligand also had to be no more than 0.3 Å further from the adatom than from the terrace. Molecules' shapes and spins were searched with the learned potential OrbMol-v2. DFT relaxed the lowest one or few of each, and its own lowest is given. A lower form may exist.", "crystal": "The bulk crystal is Mo in the space group Im-3m, relaxed in r²SCAN+rVV10, with a 21×21×21 mesh of k-points."}, "known_errors": ["This sort of step hasn't been checked against measurements on surfaces.", "A search with twice the effort and another seed led DFT to a form of one of the changed surfaces over 0.1 eV lower in 11 of 46 repeated cases (by up to 1.33 eV). Those repeats were made without any deeper search. On halides, slabs with 1.5 to 2.1 times the atoms changed 12 cases' energies by 0.076 eV on average (2.1% of their mean size), and by at most 0.22. VASP, on the same structures and where it found the same total moments, changed 26 cases' energies by 0.035 eV on average (1.3% of their mean size), and by at most 0.18. A finer k-mesh changed 24 cases' energies by 0.007 eV on average (0.2% of their mean size), and by at most 0.08.", "Molecules and crystals passed our check of the changes between like cases, against measured or tabulated enthalpies, which include the vibrations that these energies lack. r²SCAN+rVV10's mean errors, with their shares of the enthalpies' mean size, were 0.17 eV (5%) for 19 sublimations of halides, 0.10 eV (9%) for 13 gaseous dimers and adducts, 0.31 eV (33%) for 9 gas reactions that each exchange two to four F for Cl (half of it from InF₃ alone) and 0.33 eV (35%) for 4 reactions that form gaseous acetylacetonates. In the first two groups its values mostly lie above the enthalpies. On r²SCAN+rVV10's structures the four shares were 4, 8, 50 and 52% in HSE06-D3(BJ); 11, 10, 39 and 46% in rev-vdW-DF2; 43, 42, 41 and 53% in RPBE; 4, 5, 35 and 24% in ωB97M-V.", "Energies are electronic ones, extrapolated to no smearing, with no zero-point, thermal or entropy terms and no spin–orbit coupling. They hold for this slab and coverage, and the slab's size wasn't varied for this case.", "These are differences between minima. No barrier was calculated, nor any decomposition of the ligands, and each gas is the one written molecule, though some would condense or form larger ones."], "values": [{"quantity": "energy to take up the last ligand from its acid", "definition": "[the starting surface] + HCOOH → [the surface with 1 HCOO on its Mo atom] + 0.5 H₂", "eV": {"r²SCAN+rVV10": -2.4, "rev-vdW-DF2": -2.14, "RPBE": -1.23}, "agreement": "The 2 methods with dispersion agree on the sign, and span 0.26 eV, or 11% of r²SCAN+rVV10's value. RPBE, without dispersion, has the same sign as r²SCAN+rVV10."}, {"quantity": "energy for the atom to leave with its ligands", "definition": "[the surface with 1 HCOO on its Mo atom] → [the surface without its Mo atom] + Mo(HCOO)", "eV": {"r²SCAN+rVV10": 6.4, "rev-vdW-DF2": 6.86, "RPBE": 5.19}, "agreement": "The 2 methods with dispersion agree on the sign, and span 0.46 eV, or 7% of r²SCAN+rVV10's value. RPBE, without dispersion, has the same sign as r²SCAN+rVV10."}, {"quantity": "energy of the whole removal from this site", "definition": "[the starting surface] + HCOOH → [the surface without its Mo atom] + Mo(HCOO) + 0.5 H₂", "eV": {"r²SCAN+rVV10": 4.01, "rev-vdW-DF2": 4.73, "RPBE": 3.96}, "agreement": "The 2 methods with dispersion agree on the sign, and span 0.72 eV, or 18% of r²SCAN+rVV10's value. RPBE, without dispersion, has the same sign as r²SCAN+rVV10."}, {"quantity": "energy of the whole removal from the bulk crystal", "definition": "[one Mo atom's share of the bulk crystal] + HCOOH → Mo(HCOO) + 0.5 H₂", "eV": {"r²SCAN+rVV10": 4.94, "rev-vdW-DF2": 5.61, "RPBE": 4.73}, "agreement": "The 2 methods with dispersion agree on the sign, and span 0.67 eV, or 14% of r²SCAN+rVV10's value. RPBE, without dispersion, has the same sign as r²SCAN+rVV10."}], "states": {"about": "All of these are r²SCAN+rVV10's, unless a key names another method. An atom's number is its place in the cell, and a bonded neighbour is any atom within about 1.3 times the sum of the covalent radii. Atoms' moments are Hirshfeld's. Where a molecule has no bound empty level, its LUMO is a state of its box. A d band's centre is taken from 10 eV below the Fermi level to 5 eV above. The dipole is the whole cell's, and is positive where its positive end is on top. Numbers differ from state to state. Positions are those of the reacting atom, its ligands and their bonded neighbours, or of the atoms around a vacancy, with the vacuum along +z.", "each": [{"state": "the starting surface", "formula": "Mo₇₆", "bonded_neighbours_Å": {"Mo76": "Mo63 2.39, Mo64 2.39, Mo68 2.76, Mo59 2.76"}, "bonds_that_tie_it_to_the_surface_Å": {"Mo76": [2.39, 2.39, 2.76, 2.76]}, "bader_charges_e": {"Mo76": -0.08}, "work_function_eV": 4.55, "d_band_centres_from_the_fermi_level_eV": {"Mo76": -0.06}, "dipole_e_Å": 0.25, "positions_Å": "Mo59 11.00 2.27 10.39; Mo63 9.42 4.45 10.30; Mo64 12.59 4.45 10.30; Mo68 11.00 6.63 10.39; Mo76 11.00 4.45 12.09"}, {"state": "the surface with 1 HCOO on its Mo atom", "formula": "Mo₇₆CHO₂", "other_starts_relaxed_by_dft_lie_higher_by_eV": [0.06, 0.06, 0.06, 0.38], "bonded_neighbours_Å": {"Mo76": "O77 2.03, Mo63 2.37, Mo64 2.50, Mo59 2.71, Mo68 2.95, C78 2.40"}, "bonds_that_tie_it_to_the_surface_Å": {"Mo76": [2.37, 2.5, 2.71, 2.95]}, "ligands'_bonds_to_metal_atoms_Å": ["HCOO: O77–Mo76 2.03, C78–Mo59 2.34, C78–Mo76 2.40, O79–Mo54 2.14, O79–Mo58 2.19, O79–Mo59 2.26"], "rise_from_its_starting_place_Å": 0.05, "bader_charges_e": {"Mo76": 0.43, "O77": -1.16, "O79": -1.18, "sum over the ligands": -1.25}, "work_function_eV": 4.71, "d_band_centres_from_the_fermi_level_eV": {"Mo76": -0.16}, "dipole_e_Å": 0.09, "positions_Å": "Mo54 9.44 -0.11 10.34; Mo58 7.88 2.24 10.37; Mo59 11.01 2.23 10.43; Mo63 9.42 4.53 10.28; Mo64 12.57 4.45 10.31; Mo68 11.02 6.68 10.36; Mo76 10.88 4.33 12.14; O77 9.93 3.05 13.40; C78 10.32 2.05 12.66; O79 9.37 1.47 11.78; H80 10.94 1.27 13.11"}, {"state": "HCOOH", "formula": "CH₂O₂", "bonded_neighbours_Å": {"H1": "O2 0.97"}, "bader_charges_e": {"H1": 0.59, "O4": -1.21}}, {"state": "H₂", "formula": "H₂", "bonded_neighbours_Å": {"H1": "H2 0.74"}, "bader_charges_e": {"H1": 0.0, "H2": 0.0}}, {"state": "the surface without its Mo atom", "formula": "Mo₇₅", "work_function_eV": 4.85, "dipole_e_Å": 0.0}, {"state": "Mo(HCOO)", "formula": "MoCHO₂", "other_starts_relaxed_by_dft_lie_higher_by_eV": [0.0, 0.0], "bonded_neighbours_Å": {"Mo1": "O2 2.03, C3 2.69"}, "bader_charges_e": {"Mo1": 0.7, "O2": -1.2, "O4": -1.25}, "moments_muB": {"molecule": 5.0, "Mo1": 4.84}, "homo_lumo_gap_eV": {"r²SCAN+rVV10": 1.77}, "positions_Å": "Mo1 9.82 8.15 7.28; O2 8.48 7.50 8.66; C3 7.33 7.95 8.27; O4 7.18 8.63 7.25; H5 6.49 7.68 8.92"}]}, "run_times": ["r²SCAN+rVV10 relaxation in our DFT code, with the learned potential PET-MAD choosing the steps, 6 runs (76 to 80 atoms): 542 to 1,187 s each on 32 vCPUs (AMD EPYC, Intel Xeon).", "r²SCAN+rVV10 single point in our DFT code, with a search for lower electronic states, 6 runs (76 to 80 atoms): 726 to 938 s each on 32 vCPUs (AMD EPYC, Intel Xeon).", "rev-vdW-DF2 single point in our DFT code, with a search for lower electronic states, 3 runs (75 to 80 atoms): 564 to 715 s each on 16 vCPUs (AMD EPYC).", "RPBE single point in our DFT code, with a search for lower electronic states, 3 runs (75 to 80 atoms): 452 to 657 s each on 16 vCPUs (AMD EPYC, Intel Xeon).", "search for low forms with the learned potential PET-MAD and D3(BJ), 2 runs (75 to 80 atoms): 1,079 to 1,471 s each on 16 vCPUs (AMD EPYC).", "anneals by molecular dynamics, and relaxations with a learned potential, and not DFT, 2 runs (75 to 80 atoms): 90 to 107 s each on one shared H100.", "search for a molecule's low forms with the learned potential OrbMol-v2, 3 runs (2 to 5 atoms): 11 to 67 s each on 8 vCPUs (AMD EPYC).", "r²SCAN+rVV10 relaxation of a molecule in our DFT code, with the learned potential OrbMol-v2 choosing the steps, 5 runs (2 to 5 atoms): 10 to 235 s each on 16 vCPUs (AMD EPYC).", "r²SCAN+rVV10 single point of a molecule in our DFT code, with a search for lower electronic states, 5 runs (2 to 5 atoms): 37 to 152 s each on 8 vCPUs (AMD EPYC).", "rev-vdW-DF2 single point of a molecule in our DFT code, with a search for lower electronic states, 3 runs (2 to 5 atoms): 16 to 53 s each on 8 vCPUs (AMD EPYC).", "RPBE single point of a molecule in our DFT code, with a search for lower electronic states, 3 runs (2 to 5 atoms): 8 to 51 s each on 8 vCPUs (AMD EPYC).", "r²SCAN+rVV10 relaxation in our DFT code, with the learned potential PET-MAD choosing the steps (75 atoms): 216 s on 16 vCPUs (AMD EPYC).", "r²SCAN+rVV10 single point in our DFT code, with a search for lower electronic states (75 atoms): 1,522 s on 16 vCPUs (Intel Xeon).", "r²SCAN+rVV10 single point of the bulk crystal in our DFT code, with a search for lower electronic states (1 atoms): 14 s on 16 vCPUs (AMD EPYC).", "rev-vdW-DF2 single point of the bulk crystal in our DFT code, with a search for lower electronic states (1 atoms): 10 s on 16 vCPUs (AMD EPYC).", "RPBE single point of the bulk crystal in our DFT code, with a search for lower electronic states (1 atoms): 9 s on 16 vCPUs (AMD EPYC)."]}